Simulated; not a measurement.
{"molecule": "SnCl4(OMe2)", "what": "The cross section and rate for the ionisation of tetrachloro(dimethyl ether)tin by electrons, with its polarisability, in the gas", "formula": "C2H6Cl4OSn", "ligands": {"OMe2": "dimethyl ether"}, "about": "Each species is calculated as one molecule in vacuum, in its lowest form found. Molecules are chosen to fill series, and some have never been made.", "series": ["The ions of MCl4(OMe2), in the gas", "The ions of SnCl4L (L neutral), in the gas"], "method": {"structure": "The lowest form found of the neutral, a singlet, from starts that the learned potential OrbMol-v2 proposed. It was relaxed in ωB97X-D3(BJ), in PySCF.", "cross_section": "The binary-encounter-Bethe (BEB) model of Kim and Rudd (Phys. Rev. A 50, 3954), a formula with no fitted constant, on the binding and kinetic energies of Hartree–Fock orbitals from PySCF 2.15.1. Those are in def2-TZVP. The level with the largest share (94%) of the orbital that ωB97X-D3(BJ)'s ion lacks is moved to ωB97M-V's vertical ionisation energy, as is any that lies above that, and the others keep Hartree–Fock's energies, which are often too deep. The rates depend strongly on those levels, so they're rougher than the peak. It's the total over all the ions that a collision gives, but leaves out excitation followed by autoionisation. Orbitals of like energies are listed together. Atoms beyond Ne have that basis uncontracted, and SBKJC core potentials, after Huo and Kim (Chem. Phys. Lett. 319, 576). Ionisation from those cores is left out.", "on_G₀W₀'s_levels": "The same sum, on ωB97X-D3(BJ)'s orbitals in that basis, with their binding energies from PySCF's G₀W₀ (density-fitted, by analytic continuation), and with no level moved. Each estimates a band of the photoelectron spectrum, without spin–orbit coupling, though beyond about 20 eV a real band often breaks up into satellites. Levels that DFT puts deeper than 40 eV only keep DFT's energies, and are marked so. A level's make-up is Löwdin's, in the free atoms' orbitals.", "dipole_and_polarisability": "ωB97M-V without its VV10 term, in PySCF, with all electrons in x2c-TZVPPall and diffuse functions. The polarisability is the electronic part alone, from the dipole in small static fields."}, "checks_against_measurements": ["On 13 measured peak cross sections of main-group molecules (etchants, CO2 and halides of Si, Ga, Ge and Sn), BEB on Hartree–Fock's levels is off by a mean of 1.54 Å² (20.6%), and it misses the limits that were set beforehand (20% in values, 50% in their differences, and 85% of those with the right sign). Its mean signed error is -9.8%, and its largest is 3.71 Å². Its differences between related molecules are 38% off, and 10 of the 11 that are clearly not zero have the right sign. On those 13, BEB on G₀W₀'s levels is off by 22.7%, and misses the limits too. On 7 more (alcohols, oxides of nitrogen and C2H2), which are too few to judge, the two are off by 12.5% and 20.6%, or 16.1% and 19.5% with a rough value for SiMe4.", "The rates, and the cross sections away from the peak, aren't checked.", "On 240 measured photoelectron bands up to 20 eV, of 50 small closed-shell molecules with no metal (matched in order), G₀W₀ is off by a mean of 0.24 eV (1.6%) and at most 1.0 eV, which passes the limit of 3% that was set beforehand. On 58 measured first bands of closed shells, many with heavy atoms, G₀W₀ is off by a mean of 0.15 eV (1.3%) and at most 0.5 eV, which passes the limit of 3% that was set beforehand. Radicals' aren't checked.", "On 16 measured polarisabilities (of hydrides, halides, three metallocenes and OsO4), ωB97M-V is off by a mean of 0.31 Å³ (3.6%), which passes the limit of 6% that was set beforehand, as do its trends. It had no case like this one, so this counts as unchecked."], "vertical_ionisation_energy_eV": {"ωB97M-V": 11.09, "PBE0-D3(BJ)": 10.5, "r²SCAN-D4": 10.07, "B2GP-PLYP-D3(BJ)": 11.06}, "Hartree–Fock_orbitals_[binding_eV,kinetic_eV,electrons]": [[12.1, 24.2, 4, "moved to the ionisation energy"], [12.5, 25.5, 2], [12.9, 23.6, 4], [13.0, 31.9, 4], [13.1, 23.4, 2], [13.3, 28.9, 2], [13.8, 33.4, 2], [14.8, 20.5, 2], [14.8, 24.7, 2], [15.2, 32.3, 2], [15.5, 32.5, 2], [16.0, 27.9, 2], [17.9, 19.1, 2], [18.6, 43.5, 2], [19.2, 36.7, 2], [19.8, 33.8, 2], [25.1, 41.7, 2], [27.4, 40.4, 2], [28.8, 14.7, 2], [29.6, 14.5, 4], [30.3, 12.9, 2], [39.0, 68.1, 2], [307.7, 436.0, 4], [561.3, 794.4, 2]], "BEB_cross_section_Å²": {"12 eV": 0.218, "15 eV": 2.14, "20 eV": 7.19, "30 eV": 14.5, "50 eV": 20.6, "70 eV": 21.9, "100 eV": 21.3, "200 eV": 16.7, "500 eV": 9.73, "1000 eV": 5.87}, "its_peak": {"eV": 74, "Å²": 21.9}, "BEB_rate_coefficient_for_Maxwellian_electrons_m³_per_s": {"kT = 2 eV": {"value": 2.9e-16, "with_the_methods'_highest_and_lowest_ionisation_energies": [2.9e-16, 4.2e-16]}, "kT = 3 eV": {"value": 3.1e-15, "with_the_methods'_highest_and_lowest_ionisation_energies": [3.1e-15, 3.8e-15]}, "kT = 5 eV": {"value": 2.4e-14, "with_the_methods'_highest_and_lowest_ionisation_energies": [2.4e-14, 2.7e-14]}, "kT = 10 eV": {"value": 1.4e-13, "with_the_methods'_highest_and_lowest_ionisation_energies": [1.4e-13, 1.5e-13]}}, "on_G₀W₀'s_levels": {"G₀W₀_levels_[binding_eV,kinetic_eV,electrons,make-up]": [[11.3, 24.6, 4, "99% Cl 3p"], [11.6, 48.8, 2, "49% O 2p, 27% Cl 3p"], [11.8, 29.0, 2, "86% Cl 3p"], [12.1, 23.8, 4, "98% Cl 3p"], [12.3, 23.7, 6, "95% Cl 3p"], [12.8, 36.4, 2, "56% Cl 3p, 22% O 2p"], [13.9, 20.8, 2, "78% Cl 3p"], [13.9, 29.1, 2, "45% Cl 3p"], [14.2, 24.9, 2, "61% Cl 3p"], [14.7, 32.5, 2, "51% C 2p, 34% H 1s"], [15.2, 28.2, 2, "58% C 2p, 35% H 1s"], [16.8, 22.2, 2, "37% Cl 3p"], [17.3, 44.6, 2, "40% C 2p, 36% O 2p"], [17.5, 34.2, 2, "45% C 2p, 30% O 2p"], [18.0, 29.1, 2, "26% O 2p, 21% C 2p"], [22.4, 42.8, 2, "35% H 1s, 34% C 2s"], [24.4, 14.8, 2, "90% Cl 3s"], [24.5, 42.1, 2, "46% C 2s, 28% H 1s"], [25.1, 14.7, 4, "86% Cl 3s"], [25.7, 12.7, 2, "80% Cl 3s"], [33.2, 68.2, 2, "61% O 2s"], [281.6, 435.6, 4, "99% C 1s", "DFT's"], [524.9, 793.8, 2, "100% O 1s", "DFT's"]], "BEB_cross_section_Å²": {"12 eV": 0.193, "15 eV": 3.09, "20 eV": 8.9, "30 eV": 17.0, "50 eV": 23.5, "70 eV": 24.7, "100 eV": 23.7, "200 eV": 18.5, "500 eV": 10.6, "1000 eV": 6.39}, "its_peak": {"eV": 70, "Å²": 24.7}, "BEB_rate_coefficient_for_Maxwellian_electrons_m³_per_s": {"kT = 2 eV": 4e-16, "kT = 3 eV": 4.1e-15, "kT = 5 eV": 3e-14, "kT = 10 eV": 1.7e-13}, "agreement": "Its first level, at 11.32 eV, is 2% above ωB97M-V's vertical ionisation energy without its spin–orbit shift. Its peak is 12% above that on Hartree–Fock's levels, and its rate at kT = 3 eV is 30% above theirs."}, "in_ωB97M-V": {"dipole_moment_D": 5.23, "mean_polarisability_Å³": 18.5}, "atoms_in_ωB97X-D3(BJ)_Å": "Sn 0.000 0.000 0.000; Cl 0.421 -0.771 -2.118; Cl -0.636 2.193 0.291; Cl 2.177 0.192 0.758; Cl -0.765 -1.591 1.464; C -2.628 0.599 -2.003; O -2.315 -0.089 -0.787; C -3.357 0.090 0.178; H -2.734 1.679 -1.815; H -1.811 0.419 -2.710; H -3.567 0.196 -2.416; H -3.081 -0.471 1.077; H -3.473 1.159 0.420; H -4.301 -0.307 -0.229", "run_times": ["ωB97X-D3(BJ) relaxations of a neutral species, with its vibrations, and its single points in four functionals and with spin–orbit coupling, and its ions at that structure, its Hartree–Fock orbitals and its dipole in small fields, in PySCF (14 atoms): 893 s on 8 vCPUs (AMD EPYC).", "ωB97X-D3(BJ) single points of a neutral and its cation, with the neutral's Hartree–Fock orbitals and G0W0 levels, in PySCF (14 atoms): 258 s on 8 vCPUs (AMD EPYC)."]}